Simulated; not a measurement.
{"formula": "CsAuI3", "space_group": "I4/mmm", "property": "Seebeck coefficient against doping and temperature", "of": {"carriers": "electrons"}, "method": {"name": "Boltzmann equation at a constant relaxation time, on HSE06's bands with spin–orbit coupling, as our own script fitted them to its levels and r²SCAN's", "program": "The DFT code and BoltzTraP2 26.3.1", "known_error": "In our tests on 16 doped crystals with gaps under 1 eV in r²SCAN, it missed 66 measured coefficients by 20 μV/K in the median, and nine in ten by under 70."}, "notes": ["BoltzTraP2 interpolated the bands from 339 k-points that symmetry leaves distinct, and misses further points near the edges by about 1 meV.", "Each mass is that of one parabolic band with as many electrons and the same conductivity or Seebeck coefficient. Those are of the electrons alone, and count the undoped crystal's own among them.", "While one sign of carrier conducts, the coefficient depends on how the relaxation time changes with energy, and not on its length. The second set of values has scattering in proportion to the density of states, which in doped crystals missed measurements by more, nearly always falling short, and sometimes had the wrong sign.", "The highest power factor is sought among the dopings of 10¹⁷ to 10²¹ per cm³ that give the coefficient the carriers' own sign, and leave the Fermi level within 0.5 eV of the gap.", "Doping only moves the Fermi level in the static crystal's bands, which is crude at 10²¹ per cm³. Phonon drag and polarons are left out, and whether the crystal can be so doped or so heated isn't calculated."], "caution": "Some of these results are doubtful; see the notes after them.", "values": {"net_doping_per_cm3": [1e+18, 1e+19, 1e+20, 1e+21], "seebeck_coefficient_microvolt_per_K": {"300 K": [-504, -306, -116, -22], "600 K": [-561, -371, -177, -42], "900 K": [-179, -390, -218, -59]}, "seebeck_coefficient_with_scattering_by_density_of_states_microvolt_per_K": {"300 K": [-476, -281, -100, 10], "600 K": [-536, -345, -150, 0], "900 K": [-213, -362, -184, -18]}, "seebeck_coefficient_by_axis_microvolt_per_K": {"a": {"300 K": [-504, -306, -116, -21], "600 K": [-562, -371, -177, -41], "900 K": [-187, -390, -217, -58]}, "c": {"300 K": [-417, -219, -59, -103], "600 K": [-398, -408, -281, -156], "900 K": [504, -226, -389, -176]}}, "conductivity_over_relaxation_time_1e18_per_ohm_m_s": {"300 K": [0.13, 1.3, 12, 63], "600 K": [0.11, 1.1, 10, 61], "900 K": [0.29, 0.99, 9.1, 57]}, "conductivity_over_relaxation_time_by_axis_1e18_per_ohm_m_s": {"a": {"300 K": [0.2, 1.9, 18, 93], "600 K": [0.17, 1.7, 16, 90], "900 K": [0.43, 1.5, 14, 85]}, "c": {"300 K": [0.00062, 0.0056, 0.024, 1.0], "600 K": [0.00041, 0.0035, 0.031, 1.2], "900 K": [0.0098, 0.0069, 0.054, 1.4]}}, "undoped_seebeck_coefficient_microvolt_per_K": {"600 K": -25, "900 K": -25}, "undoped_seebeck_coefficient_with_scattering_by_density_of_states_microvolt_per_K": {"600 K": -46, "900 K": -81}, "undoped_seebeck_coefficient_by_axis_microvolt_per_K": {"a": {"600 K": -38, "900 K": -34}, "c": {"600 K": 754, "900 K": 541}}, "undoped_conductivity_over_relaxation_time_1e18_per_ohm_m_s": {"600 K": 0.016, "900 K": 0.27}, "undoped_conductivity_over_relaxation_time_by_axis_1e18_per_ohm_m_s": {"a": {"600 K": 0.023, "900 K": 0.4}, "c": {"600 K": 0.00073, "900 K": 0.013}}, "undoped_carriers_of_each_sign_per_cm3": {"600 K": 7.3e+16, "900 K": 1.5e+18}, "fermi_level_above_the_conduction_band_bottom_eV": {"300 K": [-0.09, -0.03, 0.05, 0.32], "600 K": [-0.24, -0.11, 0.02, 0.31], "900 K": [-0.34, -0.22, -0.02, 0.29]}, "conductivity_mass_in_electron_masses": {"300 K": [0.22, 0.22, 0.24, 0.45], "600 K": [0.25, 0.25, 0.27, 0.46], "900 K": [0.29, 0.29, 0.31, 0.49]}, "seebeck_mass_in_electron_masses": {"300 K": [1.1, 1.1, 0.93, 0.72], "600 K": [0.9, 0.9, 0.84, 0.7], "900 K": [0.83, 0.83, 0.8, 0.67]}, "highest_power_factor_over_relaxation_time_1e10_W_per_m_K2_s": {"300 K": 18, "600 K": 33, "900 K": 45}, "doping_at_that_power_factor_per_cm3": {"300 K": 5e+19, "600 K": 1e+20, "900 K": 2e+20}, "seebeck_coefficient_at_that_power_factor_microvolt_per_K": {"300 K": -171, "600 K": -174, "900 K": -177}, "gap_of_these_bands_eV": 0.73}, "structure": {"cell": {"a": 8.216, "c": 11.992}, "sites": [["Cs", "4d", 0, 0.5, 0.25], ["Au", "2a", 0, 0, 0], ["Au", "2b", 0, 0, 0.5], ["I", "4e", 0, 0, 0.2183], ["I", "8h", 0.2689, 0.2689, 0]], "relaxed_in": "r²SCAN+rVV10", "starting_structure": "a measured one from the Crystallography Open Database"}, "ground_state": {"method": "r²SCAN+rVV10", "program": "dft", "energy_above_hull_meV_per_atom": 0, "magnetic_order": "none"}, "notes_on_the_results": {"notes": ["The bands are r²SCAN's, corrected by a fit to HSE06's own levels at 34 k-points. Near the edges the fit misses a point that is left out of it by about 6 meV, on average.", "The bands have a gap of 0.73 eV, against a gap of 0.50 eV in r²SCAN with spin–orbit coupling. HSE06 was made self-consistent on a thin k-mesh, which can widen a narrow gap by about 0.05 eV.", "Within 0.3 eV of their bottom, the conduction bands have minima at a point near k = (0.5, 0, 0) (4 valleys). Here k is in the reciprocal axes of the conventional cell. Valleys with a barrier of under 15 meV between them count as one.", "The undoped crystal's own electrons and holes change the coefficient by 10 μV/K or more up to 10¹⁹ per cm³ at 900 K, and the second set's often at heavier doping and lower temperature too. Those values hang on the gap, and on giving electrons and holes the same relaxation time.", "The undoped values hang on the gap, and the coefficient above all on the assumption that electrons and holes have the same relaxation time. At 600 K they hold only for a perfect crystal, since a real one's defects can outnumber so few carriers. At 300 K the gap is too wide for the sums to give them.", "The values without an axis are for grains of all orientations side by side. It can conduct under 5% as well along c as it does at best, so the coefficient there is of little use, and a few carriers of the other sign can set it.", "The remaining notes are on the crystal's structure and ground state.", "Only estimates put some other structures of this formula higher, so one may still be lower. They rest partly on a stored DFT result in the DFT code's r²SCAN, shifted by a fit to the scale of the DFT code's r²SCAN+rVV10, and partly on a structure that a learned potential relaxed, and DFT didn't.", "In our tests on compounds of Rh, Ir, Pd, Pt or Au with oxygen or a halogen, so narrow a gap in r²SCAN+rVV10 was typically 45 to 65% narrower than HSE06's, which may itself be too wide."]}, "run_times": {"this_property": ["r²SCAN single point, 2 runs (10 atoms): 11 s (3×3×3 k-mesh) and 21 s (5×5×5 k-mesh) on 4 vCPUs.", "r²SCAN single point with band energies (10 atoms, 75 k-points, bands at 60 k-points): 8 s on 16 vCPUs (AMD EPYC).", "r²SCAN single point with band energies, 3 runs (10 atoms, 75 k-points): from 16 s (bands at 22 k-points) to 23 s (bands at 33 k-points) on 4 vCPUs (Intel Xeon), summing to 58 s.", "r²SCAN+SOC single point with band energies, 8 runs (10 atoms, 75 k-points): from 12 s (bands at 8 k-points) to 98 s (bands at 85 k-points) on 16 vCPUs (Intel Xeon), summing to 6.7 min.", "Gaussian-process model of a hybrid's correction to the bands, 3 runs: 1 to 2 s each on 4 vCPUs (AMD EPYC), summing to 5 s.", "HSE06+SOC single point with band energies, 2 runs (10 atoms, 2×2×2 k-mesh, light settings): 1.7 min (bands at 12 k-points) and 1.8 min (bands at 18 k-points) on 32 vCPUs (Intel Xeon).", "BoltzTraP2, band interpolation and Boltzmann transport (10 atoms, 7 bands, 339 irreducible k-points): 7 s on 4 vCPUs (AMD EPYC).", "BoltzTraP2, band interpolation and search for valleys (10 atoms, 7 bands, 339 irreducible k-points): 5 s on 4 vCPUs (AMD EPYC).", "Together these used 3.8 vCPU-hours."]}}